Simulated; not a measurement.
{"formula": "CaSnI4", "space_group": "P2/m", "property": "effective masses", "method": {"name": "r²SCAN+rVV10 without spin–orbit coupling or phonons, as the bare bands' conductivity masses, averaged over each edge's carriers at 300 K", "program": "The DFT code and BoltzTraP2 26.3.1", "known_error": "In our tests against HSE06 with spin–orbit coupling, r²SCAN's mean masses were 8% off for the electrons of 12 semiconductors and 13% off for the holes of nine, which were mostly too light."}, "notes": ["The layers lie in the bc plane.", "A carrier's mass is the harmonic mean over directions.", "The distance to the next band is the least at one k-point, among the states within 0.1 eV of the edge.", "Spin–orbit coupling on its heavy atoms can change the masses markedly.", "Coordinates of k are in the reciprocal axes of the conventional cell.", "The remaining notes are on the crystal's structure and ground state.", "The gap of a halide in r²SCAN+rVV10 is typically 25 to 35% too narrow, by our tests.", "With spin–orbit coupling a gap in r²SCAN+rVV10 is usually too narrow, so it needn't be nearer the real one than the gap without."], "structure": {"cell": {"a": 6.968, "b": 4.469, "c": 7.818, "beta": 90.4}, "sites": [["Ca", "1a", 0, 0, 0], ["Sn", "1f", 0, 0.5, 0.5], ["I", "2m", 0.2601, 0, 0.3282], ["I", "2n", 0.2559, 0.5, 0.8382]], "relaxed_in": "r²SCAN+rVV10", "starting_structure": "a calculated one from the Alexandria database"}, "values": {"electron_mass_mₑ": 0.55, "electron_masses_by_direction_mₑ": {"along b": 0.27, "along c": 0.6, "normal to the bc plane": 7.7}, "electron_mass_within_layers_mₑ": 0.38, "electron_density_of_states_mass_mₑ": 1.2, "effective_density_of_conduction_states_at_300_K_per_cm3": 3.2e+19, "conduction_bottom_at": "near k = (0.07, 0, 0)", "distance_to_the_next_conduction_band_eV": 0.45, "hole_mass_mₑ": 1.2, "hole_masses_by_direction_mₑ": {"at 18° from the normal to the ab plane": 0.57, "along b": 2.0, "at 18° from a": 3.0}, "hole_mass_within_layers_mₑ": 0.95, "hole_density_of_states_mass_mₑ": 2.5, "effective_density_of_valence_states_at_300_K_per_cm3": 9.8e+19, "valence_top_at": "zone-boundary point k = (0, 0, 0.5)", "distance_to_the_next_valence_band_eV": 0.86}, "ground_state": {"method": "r²SCAN+rVV10", "program": "dft", "energy_above_hull_meV_per_atom": 0, "magnetic_order": "none"}, "run_times": {"this_property": ["r²SCAN+rVV10 single point with band energies, 3 runs (6 atoms, 48 k-points): from 7 s (bands at 1 k-point) to 24 s (bands at 70 k-points) on 4 vCPUs (Intel Xeon), summing to 52 s.", "r²SCAN+rVV10 single point with band energies, 4 runs (6 atoms, 48 k-points): from 10 s (bands at 262 k-points) to 18 s (bands at 320 k-points) on 16 vCPUs (Intel Xeon), summing to 50 s.", "BoltzTraP2, band interpolation and Boltzmann transport (6 atoms, 2 bands, 643 irreducible k-points): 20 s on 4 vCPUs (AMD EPYC).", "Together these used 18 vCPU-minutes."]}}